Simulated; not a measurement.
{"formula": "Ba3YRu2O9", "space_group": "P6_3/mmc", "property": "Bader charges", "method": {"name": "r²SCAN, with Bader's analysis of the density", "program": "our DFT code", "known_error": "In our tests on over 100 crystals, our DFT code's and VASP's mean charges of an element differed by 0.01 e in the median, and by about 0.3 e at most, in perchlorates, where our DFT code's match a calculation with all the electrons."}, "notes": ["Sites are numbered by element in the order of the structure's list, and are given only where an element's atoms differ by 0.05 e or more.", "A Bader charge is not an oxidation state: in a salt it's usually smaller, and in an alloy it also counts how the atoms share the space.", "Our own script averages the atoms' charges, and gives any maximum of the density on a bond between two like atoms of a non-metal or metalloid to those atoms.", "The remaining notes are on the crystal's structure and ground state.", "r²SCAN can choose the wrong magnetic order, or give one to a crystal that really has none."], "caution": "The crystal's structure or ground state is in some doubt; see the notes after the results.", "values": {"mean_charges_e": {"Ba": 1.61, "Y": 2.19, "Ru": 1.94, "O": -1.21}, "charges_of_unlike_sites_e": {"O1": -1.16, "O2": -1.24}, "mean_basin_volumes_Å3": {"Ba": 22.8, "Y": 11.7, "Ru": 9.9, "O": 13.2}}, "structure": {"cell": {"a": 5.911, "c": 14.463}, "sites": [["Ba", "2b", 0, 0, 0.25], ["Ba", "4f", "1/3", "2/3", 0.0982], ["Y", "2a", 0, 0, 0], ["Ru", "4f", "1/3", "2/3", 0.6617], ["O", "6h", 0.5111, 0.0222, 0.25], ["O", "12k", 0.1757, 0.3514, 0.5886]], "relaxed_in": "r²SCAN", "starting_structure": "a calculated one from the Materials Project"}, "ground_state": {"method": "r²SCAN", "program": "our DFT code", "energy_above_hull_meV_per_atom": 0, "magnetic_order": "antiferromagnetic"}, "notes_on_the_results": {"notes": ["The remaining notes are on the crystal's structure and ground state.", "Without a U, the gap in r²SCAN of a compound with moments on an open d shell can be several times too narrow.", "The ground state leaves out spin–orbit coupling, which is strong on Ru, and can change or remove the moments, and with them the order and any gap."]}, "run_times": {"this_property": ["Our DFT code, r²SCAN single point with Bader charges (30 atoms, 147 k-points, spin-polarised): 52 s on 16 vCPUs (AMD EPYC)."]}}